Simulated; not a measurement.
{"formula": "TaNbAu", "space_group": "P2_1/m", "property": "relaxed structure and formation energy", "method": {"name": "r²SCAN", "program": "our DFT code", "known_error": "On alloys and other crystals with few anions or none in our tests, it missed measured formation enthalpies by 0.05 eV per atom and volumes by 1.5% on average. Its competing phases and elements may have used any of our builds. Put on one zero, their energies agreed within 0.13 meV per atom in nine of ten, but about one magnetic run in fifty ended in another state."}, "notes": ["A learned potential took the relaxation's first steps, and DFT finished it. No distortion of lower symmetry was looked for, except any that an order of spins or orbitals brings, so the crystal may be unstable against one.", "The values with spin–orbit coupling rest on a further run, with no atom moved. All the others leave it out. In our tests on six compounds, our DFT code and VASP differed by 0.01 eV per atom on average in the coupling's effect on the formation energy.", "The hull is built from a list of measured and predicted phases of these elements, in the same method. Most of those were relaxed by a learned potential and then loosely by DFT, which in a few left the potential's cell as it was.", "In our tests the cohesive energies of 22 transition metals missed by 0.4 eV per atom on average, and a compound carries its elements' errors in proportion.", "The states at the Fermi level are averaged over about 0.1 eV.", "The formation energy is relative to bcc Ta, bcc Nb and fcc Au.", "Our list of phases has no other structure of this formula, so none was compared."], "values": {"formation_energy_eV_per_atom": -0.131, "energy_above_hull_meV_per_atom": 29, "cohesive_energy_eV_per_atom": 6.07, "band_gap_eV": 0.0, "states_at_fermi_level_per_eV_per_atom": 0.67, "unenhanced_sommerfeld_coefficient_mJ_per_K2_per_mol_of_atoms": 1.58, "density_g_per_cm3": 14.78, "volume_Å3_per_atom": 17.63, "magnetic_order": "none", "formation_energy_with_spin_orbit_eV_per_atom": -0.156, "band_gap_with_spin_orbit_eV": 0.0, "states_at_fermi_level_with_spin_orbit_per_eV_per_atom": 0.66, "dimensions_of_bonding": 3, "is_polar": false, "nearest_neighbours_Å": {"Ta–Ta": 2.79, "Nb–Nb": 2.8, "Ta–Au": 2.8}, "neighbours": {"Ta": "6 Ta (2 at 2.79, 2 at 2.80 and 2 at 3.19 Å), 2 Au at 2.80 and 3.24 Å and 6 Nb at 2.86 to 3.52 Å", "Nb": "2 Nb at 2.80 Å, 6 Au at 2.85 to 3.10 Å and 6 Ta at 2.86 to 3.52 Å", "Au": "2 Ta at 2.80 and 3.24 Å, 4 Au (2 at 2.80 and 2 at 2.86 Å) and 6 Nb at 2.85 to 3.10 Å [anticuboctahedron]"}, "lowest_mixture_of_other_formulas": [{"formula": "Ta2NbAu2", "space_group": "I4/mmm", "share_of_atoms": 0.701, "formation_energy_eV_per_atom": -0.18, "structure_is_from": "OQMD"}, {"formula": "TaNb12Au3", "space_group": "Pmmm", "share_of_atoms": 0.258, "formation_energy_eV_per_atom": -0.121, "structure_is_by_analogy": true}, {"formula": "Ta8Au", "space_group": "I4/mmm", "share_of_atoms": 0.041, "formation_energy_eV_per_atom": -0.062, "structure_is_from": "Alexandria"}], "energy_above_that_mixture_meV_per_atom": 29}, "structure": {"cell": {"a": 2.803, "b": 4.763, "c": 7.949, "beta": 94.43}, "sites": [["Ta", "2e", 0.1901, 0.25, 0.0682], ["Nb", "2e", 0.5069, 0.25, 0.735], ["Au", "2e", 0.9312, 0.25, 0.4015]], "relaxed_in": "r²SCAN", "before_relaxation": {"source": "a calculated one from the Alexandria database", "space_group": "P2_1/m", "cell": {"a": 2.832, "b": 4.791, "c": 7.982, "beta": 94.52}, "sites": [["Ta", "2e", 0.1885, 0.25, 0.0684], ["Nb", "2e", 0.51, 0.25, 0.7369], ["Au", "2e", 0.93, 0.25, 0.402]]}}, "notes_on_the_results": {"notes": ["No lower state came from starting with parallel or opposed spins."]}, "run_times": {"relaxation_and_ground_state": ["The learned potential PET-MAD, first guess at the structure, which DFT may not use (6 atoms): 14 s on 4 vCPUs (AMD EPYC).", "Our DFT code, r²SCAN single point, 8 runs (6 atoms): from 9 s (336 k-points, light settings) to 25 s (336 k-points, spin-polarised, light settings) on 4 vCPUs (AMD EPYC), summing to 2.1 min.", "Our DFT code, r²SCAN single point, 4 runs (12 atoms, spin-polarised, light settings): from 10 s to 16 s (both of those: 180 k-points) on 16 vCPUs (AMD EPYC), summing to 51 s.", "Our DFT code, r²SCAN relaxation (6 atoms, 352 k-points, 7 steps): 11 s on 16 vCPUs (AMD EPYC).", "Our DFT code, r²SCAN single point with band energies (6 atoms, 384 k-points, bands at 551 k-points): 12 s on 16 vCPUs (AMD EPYC).", "Our DFT code, r²SCAN single point with density of states (6 atoms, 162 k-points, 1,296-point k-mesh for the density of states): 7 s on 16 vCPUs (AMD EPYC).", "Our DFT code, r²SCAN+SOC single point with density of states (6 atoms, 162 k-points, 1,296-point k-mesh for the density of states): 22 s on 16 vCPUs (AMD EPYC).", "Together these used 37 vCPU-minutes."]}}